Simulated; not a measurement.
{"material": "amorphous Ga₀.₉Sc₀.₁O₁.₅ on GaN", "family": "amorphous insulators on GaN and silicon carbide", "design": {"channel": "GaN", "host": "Ga", "guest": "Sc", "share": 0.1, "nitrogen": 0}, "what": "one cell of amorphous Ga₀.₉Sc₀.₁O₁.₅", "formula": "Ga45Sc5O75", "method": "Quenched from the melt with the learned potential PET-MAD, which also gave the vibrations, and relaxed with its cell in r²SCAN (our DFT code). The gap with vibrations is from one snapshot, so its difference from the gap at rest is noisy. A gap is at Γ. It passes over one filled level for every 20 anions, and up to as many empty ones that are spread over fewer than ten atoms. The optical permittivity is from r²SCAN in VASP.", "check_against_measurements": {"summary": "Barriers for holes were compared with 18 photoemission values from three groups, mostly of simple oxides on GaN. A change of insulator within one group's values was 0.63 eV off, against 1.03 eV for predicting no change, but among the metal oxides alone it was hardly better than predicting no change. Barriers for electrons failed the same check (1.6 eV off, no better than no change), and oxynitrides, the interface's own dipole and the other properties are unchecked.", "properties": {"barrier for holes": {"bar": "missed, with an error in a change of 0.63 eV, where 0.5 was allowed and predicting no change gives 1.03", "least_change_taken_as_resolved": "0.65 eV"}}, "failed": {"barrier for electrons": "an error in a change of 1.63 eV, against a bar of 0.50 and 1.60 for predicting no change"}}, "known_limit": "Against 12 measured cases on GaN and SiC, ten of this method's conduction edges were within about 0.8 eV, as often high as low. MgO's was about 3 eV too low, and that of an oxide of Al and Ti 1.5 eV too high. So a change in the barrier for electrons between insulators was no better than predicting none.", "caveats": ["By our own rule, a cell is partly crystallised if its cations' strongest Bragg peak is over half a perfect crystal's. Glassy ones have 0.15 to 0.4 of it, and some lie between.", "The hybrid's gaps of these glasses can miss those of real films by about 2 eV either way. Silica's is 9.9 eV against a measured 8.9 (Afanas'ev and Stesmans, 2000), and MgO's barriers on GaN are 2.3 eV for holes and 0.1 for electrons, against a measured 1.2 and 2.8 (Supardan and colleagues, 2019)."], "quench_ps": 15.0, "partly_crystallised": false, "density_g_cm3": 4.933, "optical_permittivity_zz": 3.528, "gap_ev": {"r2scan": 2.929, "hse06": 4.058, "dielectric_dependent_pbe0": 5.127, "dielectric_dependent_pbe0_with_vibrations": 4.824}, "cations": {"Ga": {"anions_around": 4.422, "median_bond_angstrom": 1.879}, "Sc": {"anions_around": 6.6, "median_bond_angstrom": 2.191}}, "largest_force_left_ev_angstrom": 0.04, "structure_from_learned_potential": {"lattice_angstrom": [[11.565, 0.0, 0.0], [0.0, 11.565, 0.0], [0.0, 0.0, 11.565]], "sites_fractional": [["Sc", 0.3723, 0.1706, 0.839], ["O", 0.9716, 0.3744, 0.5274], ["O", 0.3646, 0.6925, 0.901], ["O", 0.6794, 0.1172, 0.6328], ["O", 0.3018, 0.7083, 0.3575], ["O", 0.1281, 0.5826, 0.5223], ["O", 0.1938, 0.2017, 0.7671], ["Ga", 0.914, 0.6628, 0.7716], ["O", 0.0976, 0.949, 0.097], ["O", 0.442, 0.3375, 0.8371], ["O", 0.5748, 0.762, 0.3805], ["O", 0.3102, 0.8298, 0.1002], ["O", 0.873, 0.6628, 0.1279], ["O", 0.9042, 0.3501, 0.9043], ["Ga", 0.1811, 0.8293, 0.6904], ["O", 0.9541, 0.8007, 0.6972], ["Ga", 0.0477, 0.4549, 0.2449], ["Ga", 0.9623, 0.2634, 0.4194], ["Sc", 0.2396, 0.6724, 0.1886], ["Ga", 0.714, 0.6864, 0.443], ["O", 0.5198, 0.949, 0.5155], ["Ga", 0.496, 0.4229, 0.7128], ["Ga", 0.1722, 0.1741, 0.3386], ["Ga", 0.731, 0.1331, 0.03], ["Ga", 0.6245, 0.6807, 0.8428], ["Sc", 0.0792, 0.276, 0.6484], ["Ga", 0.9756, 0.5312, 0.5094], ["O", 0.907, 0.8691, 0.2445], ["O", 0.3136, 0.1862, 0.4167], ["Ga", 0.9753, 0.6962, 0.0136], ["Ga", 0.8264, 0.1206, 0.5682], ["Ga", 0.34, 0.4167, 0.9358], ["O", 0.4191, 0.4101, 0.0789], ["O", 0.5456, 0.7977, 0.7627], ["Ga", 0.3492, 0.2806, 0.5476], ["Sc", 0.3932, 0.669, 0.7237], ["Ga", 0.8567, 0.8392, 0.5732], ["O", 0.2515, 0.2009, 0.1918], ["O", 0.4526, 0.6933, 0.5585], ["O", 0.1199, 0.0141, 0.348], ["Ga", 0.8094, 0.2869, 0.7891], ["O", 0.2171, 0.3582, 0.5672], ["Ga", 0.0759, 0.9955, 0.5132], ["O", 0.0763, 0.1641, 0.4961], ["Ga", 0.5718, 0.9206, 0.3553], ["O", 0.9034, 0.2052, 0.6842], ["Ga", 0.4966, 0.5096, 0.1773], ["O", 0.0629, 0.2931, 0.2995], ["O", 0.0893, 0.7502, 0.2914], ["O", 0.4906, 0.3706, 0.556], ["Ga", 0.4432, 0.7459, 0.0334], ["Ga", 0.5848, 0.4343, 0.4442], ["O", 0.2148, 0.5054, 0.9143], ["Ga", 0.7038, 0.6778, 0.1243], ["Ga", 0.4355, 0.1391, 0.3276], ["O", 0.7762, 0.9417, 0.7575], ["O", 0.8748, 0.7382, 0.4493], ["O", 0.8975, 0.423, 0.1876], ["O", 0.8258, 0.1872, 0.42], ["Ga", 0.761, 0.4716, 0.2495], ["O", 0.7074, 0.001, 0.3317], ["O", 0.7548, 0.627, 0.2989], ["Ga", 0.9142, 0.9053, 0.8199], ["Ga", 0.9094, 0.3169, 0.066], ["O", 0.9671, 0.5528, 0.3512], ["O", 0.6745, 0.546, 0.5198], ["O", 0.7625, 0.6252, 0.7987], ["O", 0.5582, 0.1617, 0.4278], ["Ga", 0.4937, 0.0051, 0.0954], ["Ga", 0.3969, 0.2504, 0.1079], ["O", 0.6876, 0.3658, 0.3439], ["O", 0.8883, 0.5707, 0.6363], ["O", 0.6988, 0.3779, 0.7188], ["O", 0.6522, 0.5179, 0.139], ["O", 0.1299, 0.6991, 0.0461], ["Ga", 0.0561, 0.4418, 0.8945], ["O", 0.0817, 0.4266, 0.7372], ["O", 0.5966, 0.6828, 0.9948], ["Ga", 0.0626, 0.9046, 0.2488], ["O", 0.4439, 0.1324, 0.0122], ["Ga", 0.1988, 0.5047, 0.6513], ["O", 0.4547, 0.9911, 0.2602], ["O", 0.1463, 0.8239, 0.8616], ["Ga", 0.2121, 0.89, 0.9947], ["O", 0.2754, 0.2713, 0.9764], ["O", 0.276, 0.011, 0.8932], ["O", 0.5571, 0.5669, 0.7456], ["Ga", 0.5315, 0.1005, 0.5737], ["O", 0.7046, 0.7842, 0.5763], ["Ga", 0.9841, 0.0371, 0.0315], ["O", 0.7762, 0.2457, 0.129], ["O", 0.4172, 0.6437, 0.1552], ["Ga", 0.164, 0.7121, 0.4353], ["O", 0.4898, 0.5201, 0.344], ["O", 0.5017, 0.2423, 0.2284], ["Ga", 0.1538, 0.2603, 0.0794], ["O", 0.1368, 0.8363, 0.5268], ["O", 0.2031, 0.664, 0.7217], ["O", 0.4896, 0.8946, 0.9801], ["O", 0.1242, 0.9835, 0.6693], ["O", 0.002, 0.5943, 0.886], ["O", 0.185, 0.5189, 0.2243], ["O", 0.0659, 0.3922, 0.0525], ["O", 0.0137, 0.1837, 0.0747], ["Ga", 0.4313, 0.9096, 0.828], ["Ga", 0.5491, 0.8158, 0.599], ["O", 0.5126, 0.0438, 0.7912], ["Ga", 0.7672, 0.9357, 0.1926], ["Ga", 0.9148, 0.7023, 0.2909], ["O", 0.726, 0.17, 0.8768], ["Ga", 0.4452, 0.6669, 0.401], ["O", 0.0049, 0.0269, 0.874], ["O", 0.4086, 0.1716, 0.647], ["O", 0.6618, 0.8228, 0.1684], ["Ga", 0.7309, 0.5261, 0.6719], ["O", 0.8337, 0.0075, 0.0571], ["O", 0.3506, 0.5014, 0.6994], ["Sc", 0.6816, 0.1867, 0.2953], ["Ga", 0.1472, 0.0579, 0.8034], ["Ga", 0.1985, 0.6664, 0.8926], ["O", 0.6379, 0.0616, 0.1333], ["O", 0.3424, 0.8518, 0.708], ["Ga", 0.6711, 0.052, 0.7813], ["O", 0.911, 0.9848, 0.5371], ["O", 0.8911, 0.789, 0.9204]]}, "structure_after_r2scan": {"lattice_angstrom": [[11.4, 0.007, 0.004], [0.007, 11.776, 0.114], [0.004, 0.114, 11.442]], "sites_fractional": [["Sc", 0.3723, 0.1706, 0.8373], ["O", 0.9721, 0.3727, 0.523], ["O", 0.3634, 0.6925, 0.9052], ["O", 0.6804, 0.1188, 0.6323], ["O", 0.3022, 0.7074, 0.359], ["O", 0.1302, 0.5811, 0.5227], ["O", 0.1926, 0.1997, 0.7659], ["Ga", 0.925, 0.6513, 0.7554], ["O", 0.1003, 0.9515, 0.096], ["O", 0.4475, 0.3321, 0.839], ["O", 0.5728, 0.7651, 0.385], ["O", 0.3112, 0.8301, 0.1016], ["O", 0.8732, 0.659, 0.1306], ["O", 0.8993, 0.3542, 0.9037], ["Ga", 0.1822, 0.8282, 0.689], ["O", 0.9551, 0.7964, 0.6993], ["Ga", 0.0478, 0.4543, 0.236], ["Ga", 0.962, 0.2641, 0.416], ["Sc", 0.2404, 0.6721, 0.1899], ["Ga", 0.7141, 0.6879, 0.4459], ["O", 0.5189, 0.949, 0.5167], ["Ga", 0.506, 0.4204, 0.7178], ["Ga", 0.1714, 0.1742, 0.3379], ["Ga", 0.7256, 0.1337, 0.0314], ["Ga", 0.6321, 0.6838, 0.8436], ["Sc", 0.0792, 0.2789, 0.6483], ["Ga", 0.9791, 0.5255, 0.5026], ["O", 0.9059, 0.8682, 0.2433], ["O", 0.3133, 0.1903, 0.4166], ["Ga", 0.9723, 0.7009, 0.0135], ["Ga", 0.829, 0.119, 0.569], ["Ga", 0.3403, 0.4169, 0.9282], ["O", 0.42, 0.4102, 0.0752], ["O", 0.5465, 0.7953, 0.7636], ["Ga", 0.3514, 0.282, 0.5466], ["Sc", 0.3958, 0.6658, 0.7291], ["Ga", 0.8555, 0.8414, 0.5733], ["O", 0.2526, 0.1988, 0.1898], ["O", 0.4504, 0.6902, 0.5611], ["O", 0.1186, 0.0155, 0.3464], ["Ga", 0.8065, 0.2866, 0.7886], ["O", 0.2203, 0.3619, 0.5696], ["Ga", 0.0776, 0.9961, 0.5111], ["O", 0.0763, 0.165, 0.4955], ["Ga", 0.5692, 0.9213, 0.3548], ["O", 0.9024, 0.2079, 0.6839], ["Ga", 0.494, 0.5086, 0.1757], ["O", 0.064, 0.2933, 0.2947], ["O", 0.0898, 0.7517, 0.2913], ["O", 0.4901, 0.3737, 0.5591], ["Ga", 0.4457, 0.7485, 0.0345], ["Ga", 0.5858, 0.4361, 0.4459], ["O", 0.2124, 0.5063, 0.9193], ["Ga", 0.7035, 0.6805, 0.1293], ["Ga", 0.4343, 0.139, 0.3263], ["O", 0.7821, 0.943, 0.7512], ["O", 0.8761, 0.7395, 0.4503], ["O", 0.8935, 0.4194, 0.1879], ["O", 0.8261, 0.1859, 0.419], ["Ga", 0.7601, 0.4751, 0.2518], ["O", 0.7061, 0.0017, 0.332], ["O", 0.7512, 0.627, 0.302], ["Ga", 0.9166, 0.8985, 0.8224], ["Ga", 0.9045, 0.3152, 0.0668], ["O", 0.9677, 0.5528, 0.3451], ["O", 0.6714, 0.5485, 0.5219], ["O", 0.7713, 0.6281, 0.798], ["O", 0.5561, 0.1613, 0.4299], ["Ga", 0.4855, 0.0036, 0.0939], ["Ga", 0.3988, 0.2522, 0.1035], ["O", 0.6889, 0.367, 0.3474], ["O", 0.8889, 0.5625, 0.6298], ["O", 0.6938, 0.3813, 0.721], ["O", 0.6514, 0.5207, 0.139], ["O", 0.1292, 0.7006, 0.0471], ["Ga", 0.0537, 0.4454, 0.8969], ["O", 0.081, 0.4274, 0.7386], ["O", 0.601, 0.6892, 0.9958], ["Ga", 0.0628, 0.9049, 0.2486], ["O", 0.441, 0.1327, 0.0096], ["Ga", 0.2031, 0.504, 0.6541], ["O", 0.4482, 0.9927, 0.2621], ["O", 0.1445, 0.8218, 0.8592], ["Ga", 0.2108, 0.8871, 0.9929], ["O", 0.2735, 0.274, 0.9724], ["O", 0.2781, 0.0064, 0.8888], ["O", 0.5626, 0.5667, 0.7515], ["Ga", 0.5295, 0.0963, 0.5771], ["O", 0.7039, 0.7826, 0.5795], ["Ga", 0.9841, 0.0371, 0.0281], ["O", 0.7706, 0.2439, 0.1303], ["O", 0.4189, 0.6436, 0.1556], ["Ga", 0.1635, 0.7127, 0.4376], ["O", 0.4888, 0.5205, 0.3447], ["O", 0.5039, 0.2406, 0.2257], ["Ga", 0.1519, 0.2581, 0.0774], ["O", 0.1346, 0.8348, 0.5261], ["O", 0.2037, 0.6624, 0.7221], ["O", 0.4894, 0.8959, 0.9785], ["O", 0.1317, 0.9829, 0.6648], ["O", 0.0036, 0.5997, 0.8856], ["O", 0.1867, 0.5199, 0.2239], ["O", 0.0636, 0.3906, 0.0555], ["O", 0.0111, 0.1833, 0.0664], ["Ga", 0.431, 0.9097, 0.8253], ["Ga", 0.5447, 0.8145, 0.5978], ["O", 0.5146, 0.0401, 0.784], ["Ga", 0.7641, 0.9366, 0.1919], ["Ga", 0.9159, 0.7035, 0.2908], ["O", 0.7248, 0.1687, 0.8751], ["Ga", 0.4467, 0.6644, 0.4018], ["O", 0.0051, 0.0241, 0.8696], ["O", 0.4069, 0.1717, 0.6475], ["O", 0.6594, 0.8226, 0.1736], ["Ga", 0.7273, 0.5295, 0.6754], ["O", 0.8328, 0.0148, 0.0613], ["O", 0.3535, 0.4981, 0.7152], ["Sc", 0.6819, 0.1886, 0.2987], ["Ga", 0.1479, 0.0565, 0.799], ["Ga", 0.1968, 0.6647, 0.8947], ["O", 0.6317, 0.0564, 0.1302], ["O", 0.3448, 0.8476, 0.7059], ["Ga", 0.6755, 0.0497, 0.7807], ["O", 0.9117, 0.9847, 0.5369], ["O", 0.8865, 0.809, 0.945]]}, "run_times": ["r²SCAN and HSE06 on the channel's crystal in our DFT code (4 atoms): 11 s on 16 vCPUs (Intel Xeon).", "melt, quench and vibrations of the glass with PET-MAD, 6 runs (125 atoms): 2,678 to 3,683 s each on 4 vCPUs (AMD EPYC).", "r²SCAN relaxation of the glass in our DFT code, 6 runs (125 atoms): 161 to 437 s each on 16 vCPUs (AMD EPYC, Intel Xeon).", "levels of the glass in our DFT code, once with HSE06 and twice with dielectric-dependent PBE0, 6 runs (125 atoms): 468 to 979 s each on 16 vCPUs (AMD EPYC, Intel Xeon).", "melt and quench of the insulator on the channel with PET-MAD, 10 runs (302 atoms): 877 to 12,246 s each on 16 vCPUs (AMD EPYC, Intel Xeon).", "r²SCAN relaxation of the stack in our DFT code, 10 runs (392 atoms): 328 to 1,201 s each on 16 vCPUs (AMD EPYC, Intel Xeon)."]}